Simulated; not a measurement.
{"formula": "PuSnCl5", "space_group": "P2_1/m", "property": "effective masses", "method": {"name": "r²SCAN+rVV10 without spin–orbit coupling or phonons, as the bare bands' conductivity masses, averaged over each edge's carriers at 300 K", "program": "The DFT code and BoltzTraP2 26.3.1"}, "notes": ["A carrier's mass is the harmonic mean over directions.", "The distance to the next band is the least at one k-point, among the states within 0.1 eV of the edge.", "A density-of-states mass is that of one band with both spins which would hold as many carriers.", "The moments are held in their order, which a real crystal may have lost at 300 K. Another order, even of nearly the same energy, can halve or double a heavy mass.", "Values are capped at 50 mₑ. A heavier mass is only rough, and the interpolation's noise can make it far too light.", "In reality an actinide's 5f bands are much changed by spin–orbit coupling and by correlation, which are left out, so the figures for any edge that is made of them are only a rough guide.", "Coordinates of k are in the reciprocal axes of the conventional cell.", "The remaining notes are on the crystal's structure and ground state.", "A partly filled 5f shell has several states in r²SCAN, and a calculation can end in one that is up to 0.1 eV per atom above the lowest, with another gap and another ranking of the magnetic orders.", "r²SCAN puts the filled 5f levels of plutonium too high and the empty ones too low, so the real gap may be much wider than r²SCAN's, as it was by 1.5 to 2 eV in our tests of three dioxides.", "With spin–orbit coupling a gap in r²SCAN+rVV10 is usually too narrow, so it needn't be nearer the real one than the gap without.", "r²SCAN+rVV10 can choose the wrong magnetic order, or give one to a crystal that really has none."], "caution": "Some of these results are doubtful; see the notes after them.", "structure": {"cell": {"a": 7.194, "b": 4.28, "c": 12.416, "beta": 88.66}, "sites": [["Pu", "2e", 0.0647, 0.25, 0.1567], ["Sn", "2e", 0.5704, 0.25, 0.6454], ["Cl", "2e", 0.1502, 0.25, 0.7785], ["Cl", "2e", 0.143, 0.25, 0.3734], ["Cl", "2e", 0.4396, 0.25, 0.1675], ["Cl", "2e", 0.6519, 0.25, 0.4303], ["Cl", "2e", 0.8186, 0.25, 0.9791]], "relaxed_in": "r²SCAN+rVV10", "starting_structure": "a calculated one from the Alexandria database"}, "values": {"electron_mass_mₑ": 13, "electron_masses_by_direction_mₑ": {"along b": 4.5, "normal to the bc plane": "over 50", "along c": "over 50"}, "electron_mass_within_layers_mₑ": 8.8, "electron_density_of_states_mass_mₑ": 9.2, "effective_density_of_conduction_states_at_300_K_per_cm3": 7e+20, "conduction_bottom_at": "near k = (0.5, 0.46, 0.5)", "distance_to_the_next_conduction_band_of_its_spin_eV": 0.0, "distance_to_the_conduction_bottom_of_the_other_spin_eV": 1.24, "hole_mass_mₑ": 40, "hole_masses_by_direction_mₑ": {"along a": 18, "along b": "over 50", "normal to the ab plane": "over 50"}, "hole_mass_within_layers_mₑ": "over 50", "hole_density_of_states_mass_mₑ": 11, "effective_density_of_valence_states_at_300_K_per_cm3": 8.9e+20, "valence_top_at": "Γ", "distance_to_the_next_valence_band_of_its_spin_eV": 0.0, "distance_to_the_valence_top_of_the_other_spin_eV": 1.06}, "ground_state": {"method": "r²SCAN+rVV10", "program": "dft", "energy_above_hull_meV_per_atom": 76, "magnetic_order": "ferromagnetic", "kind_of_order_is_decided_in_this_method": false}, "notes_on_the_results": {"notes": ["Electrons, whose edge lies at a point near k = (0.5, 0.46, 0.5): 4.49 mₑ along b, 78 normal to the bc plane and 840 along c, with a harmonic mean of 12.7. Within the layers the mass runs from 4.49 mₑ along b to 260 along [101], with a harmonic mean of 8.82, or 8.24 with the heavier counted as 50. Their density-of-states mass, that of one band with both spins which would hold as many carriers as all their valleys do, is 9.20 mₑ. At the edge's own wavevector, the next band of its spin lies 0.01 eV higher. Among the states within 0.1 eV of the edge, that vertical distance falls to zero. The other spin's edge lies about 1.24 eV higher.", "Holes, whose edge lies at Γ: 17.8 mₑ along a, 66 along b and 330 normal to the ab plane, with a harmonic mean of 40.4. Within the layers the mass runs from 57 mₑ along [101] to 66 along b, with a harmonic mean of 61. Their density-of-states mass, that of one band with both spins which would hold as many carriers as all their valleys do, is 10.8 mₑ. At the edge's own wavevector, the next band of its spin lies 0.08 eV lower. Among the states within 0.1 eV of the edge, that vertical distance falls to zero. The other spin's edge lies about 1.06 eV lower.", "HSE06 puts the conduction bottom at zone-boundary point k = (0.5, 0.5, 0), so the electrons' masses may differ from these.", "HSE06 puts the valence top at zone-boundary point k = (0.5, 0.5, 0), so the holes' masses may differ from these.", "The gap of these bands, 0.82 eV, is well under HSE06's, 3.21, so their edges may be other states than the real ones, or have other shapes.", "The remaining notes are on the crystal's structure and ground state.", "The ground state's moments on plutonium are the spins alone, without the orbital moments that spin–orbit coupling brings. The real moments on plutonium, and their order, may be quite different, or they may vanish.", "The magnetic order is undecided, since the lowest states are too close to rank with confidence."], "on_the_method": {"known_error": "We have no test on magnets or on bands as narrow as its electrons' and holes', whose masses depend strongly on the functional, and whose real carriers often hop as small polarons."}}, "run_times": {"this_property": ["r²SCAN+rVV10 single point with band energies, 5 runs (14 atoms, 112 k-points, spin-polarised): from 80 s (bands at 28 k-points) to 2.8 min (bands at 320 k-points) on 16 vCPUs (Intel Xeon), summing to 10 min.", "BoltzTraP2, band interpolation and Boltzmann transport (14 atoms, 10 bands, 175 irreducible k-points): 5 s on 4 vCPUs (AMD EPYC).", "Together these used 2.7 vCPU-hours."]}}